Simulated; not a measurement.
{"formula": "CoAgZn6", "space_group": "P-6m2", "property": "altermagnetism and spin splitting", "method": {"name": "r²SCAN", "program": "dft", "known_error": "Its classing of a given order agreed with a second analysis for all 137 antiferromagnets in our tests, so it is as sure as the calculated order and structure."}, "notes": ["In the calculated order, spins are opposed in all of the Co–Co pairs at 4.28 Å and in none at 5.46 Å. The real crystal's pattern can be another.", "The remaining notes are on the crystal's structure and ground state.", "r²SCAN puts the magnetic metals Cr, Fe and Co too low in energy beside many of their compounds, so one that has been made can seem unstable, most of all where that element is among its competing phases.", "r²SCAN can give a metal moments that are too large, or that the real one lacks, and can choose the wrong order."], "caution": "The crystal's structure or ground state is in some doubt; see the notes after the results.", "structure": {"cell": {"a": 5.46, "c": 4.28}, "sites": [["Co", "1a", 0, 0, 0], ["Ag", "1d", "1/3", "2/3", 0.5], ["Zn", "3j", 0.5044, 0.4956, 0], ["Zn", "3k", 0.8406, 0.1594, 0.5]], "relaxed_in": "r²SCAN", "starting_structure": "a calculated one from the Open Quantum Materials Database"}, "values": {"is_altermagnet": false, "largest_spin_moment_within_a_sphere_μB": 1.54}, "ground_state": {"method": "r²SCAN", "program": "dft", "energy_above_hull_meV_per_atom": 66, "magnetic_order": "antiferromagnetic", "kind_of_order_is_decided_in_this_method": false}, "notes_on_the_results": {"notes": ["It isn't an altermagnet, since a translation takes one spin's atoms to the other's, which makes the two spins' bands the same at every k-point. None of the orders that were searched is one.", "The remaining notes are on the crystal's structure and ground state.", "The magnetic order is undecided, since the lowest states are too close to rank with confidence."]}}